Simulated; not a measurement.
{"formula": "ZnSeO3·H2O", "space_group": "P2_1/c", "property": "Seebeck coefficient against doping and temperature", "of": {"carriers": "electrons"}, "method": {"name": "Boltzmann equation at a constant relaxation time, on r²SCAN's bands with spin–orbit coupling and without rVV10", "program": "The DFT code and BoltzTraP2 26.3.1", "known_error": "In our only tests with gaps over 1 eV in r²SCAN, on three oxides and TiCoSb, whose gaps reach 2.2 eV, it fell short of all 14 measured coefficients, typically by a third. Our checks add no k-points between the lines that a note describes, so a value can occasionally be off by several times what they show, above all where many bands cross near an edge, as in a supercell."}, "notes": ["Each mass is that of one parabolic band with as many electrons and the same conductivity or Seebeck coefficient.", "The values without an axis are for grains of all orientations side by side. In so low a symmetry the axes are the conductivity's principal ones, which are found anew at each doping and temperature.", "While one sign of carrier conducts, the coefficient depends on how the relaxation time changes with energy, and not on its length. The second set of values has scattering in proportion to the density of states, which in doped crystals missed measurements by more, nearly always falling short, and sometimes had the wrong sign.", "Doping only moves the Fermi level in the static crystal's bands, which is crude at 10²¹ per cm³. Phonon drag and polarons are left out, and whether the crystal can be so doped or so heated isn't calculated.", "The remaining notes are on the crystal's structure and ground state.", "The gap in r²SCAN+rVV10 is typically 20 to 30% too narrow, by our tests."], "caution": "Some of these results are doubtful; see the notes after them.", "values": {"net_doping_per_cm3": [1e+18, 1e+19, 1e+20, 1e+21], "seebeck_coefficient_microvolt_per_K": {"300 K": [-729, -531, -334, -152], "600 K": [-798, -600, -402, -205], "900 K": [-826, -628, -429, -230]}, "seebeck_coefficient_with_scattering_by_density_of_states_microvolt_per_K": {"300 K": [-665, -467, -273, -111], "600 K": [-775, -577, -380, -194], "900 K": [-821, -622, -425, -230]}, "seebeck_coefficient_by_axis_microvolt_per_K": {"best conducting": {"300 K": [-739, -541, -346, -167], "600 K": [-810, -612, -414, -217], "900 K": [-837, -638, -440, -241]}, "second": {"300 K": [-708, -510, -313, -127], "600 K": [-795, -597, -398, -200], "900 K": [-820, -621, -423, -223]}, "third": {"300 K": [-736, -538, -341, -154], "600 K": [-780, -582, -383, null], "900 K": [null, null, null, null]}}, "conductivity_over_relaxation_time_1e18_per_ohm_m_s": {"300 K": [0.0057, 0.057, 0.56, 4.8], "600 K": [0.0041, 0.041, 0.41, 3.8], "900 K": [0.0033, 0.033, 0.33, 3.1]}, "conductivity_over_relaxation_time_by_axis_1e18_per_ohm_m_s": {"best conducting": {"300 K": [0.0071, 0.071, 0.7, 6.3], "600 K": [0.0056, 0.056, 0.56, 5.4], "900 K": [0.0048, 0.048, 0.48, 4.7]}, "second": {"300 K": [0.0053, 0.053, 0.52, 4.1], "600 K": [0.0034, 0.034, 0.34, 3.1], "900 K": [0.0027, 0.027, 0.27, 2.5]}, "third": {"300 K": [0.0046, 0.046, 0.46, 4.1], "600 K": [0.0032, 0.032, 0.32, null], "900 K": [null, null, null, null]}}, "fermi_level_above_the_conduction_band_bottom_eV": {"300 K": [-0.16, -0.1, -0.04, 0.04], "600 K": [-0.38, -0.25, -0.13, -0.01], "900 K": [-0.61, -0.43, -0.25, -0.06]}, "conductivity_mass_in_electron_masses": {"300 K": [5.0, 5.0, 5.0, 5.8], "600 K": [6.9, 6.9, 7.0, 7.5], "900 K": [8.5, 8.5, 8.5, 9.0]}, "seebeck_mass_in_electron_masses": {"300 K": [6.2, 6.2, 6.2, 6.2], "600 K": [5.3, 5.3, 5.3, 5.0], "900 K": [4.4, 4.4, 4.4, 4.1]}, "highest_power_factor_over_relaxation_time_1e10_W_per_m_K2_s": {"300 K": 11, "600 K": 16, "900 K": 17}, "doping_at_that_power_factor_per_cm3": {"300 K": 8e+20, "600 K": 1e+21, "900 K": 1e+21}, "seebeck_coefficient_at_that_power_factor_microvolt_per_K": {"300 K": -166, "600 K": -205, "900 K": -230}, "gap_of_these_bands_eV": 4.79}, "structure": {"cell": {"a": 4.746, "b": 12.821, "c": 7.254, "beta": 128.81}, "sites": [["Zn", "4e", 0.197, 0.2318, 0.3811], ["H", "4e", 0.2701, 0.6088, 0.9535], ["H", "4e", 0.442, 0.627, 0.2183], ["Se", "4e", 0.3792, 0.598, 0.614], ["O", "4e", 0.0435, 0.6286, 0.6215], ["O", "4e", 0.2663, 0.1764, 0.6677], ["O", "4e", 0.2932, 0.6718, 0.3833], ["O", "4e", 0.4993, 0.1101, 0.3863]], "relaxed_in": "r²SCAN+rVV10", "starting_structure": "a calculated one from the Materials Project"}, "ground_state": {"method": "r²SCAN+rVV10", "program": "dft", "energy_above_hull_meV_per_atom": 4, "magnetic_order": "none"}, "notes_on_the_results": {"notes": ["The bands have a gap of 4.79 eV, against a gap of 4.80 eV without spin–orbit coupling.", "The sums count the calculated bands' states within 1.2 eV of the band edges, with BoltzTraP2's limit on the Fermi function's argument (fd._FD_XMAX) set to 60. For the second set, our script finds the mean squared velocity at each energy in bins of 0.005 meV, on up to eight randomly shifted k-meshes.", "BoltzTraP2 interpolated the bands from 855 k-points that symmetry leaves distinct, and misses further points near the edges by about 1 meV. The crystal's lattice planes lie up to 12.8 Å apart, so each k-point near a band edge was put on a line of 16 across the zone, at right angles to those planes. As a check, the sums were repeated with lines of half as many, and with a Fourier series that is smoother from one line to the next, each time with other random shifts. That changes the given tables of Seebeck coefficients and conductivities by 5% or less, with a coefficient's size taken as at least 86 μV/K and at most 500. Any that it changes by over 5%, or doesn't give, is null, as is an axis's coefficient wherever its conductivity is. So is any mass or power factor that rests on one, or itself changes by over 10%, or whose best doping isn't settled.", "The highest power factor is sought among the dopings of 10¹⁷ to 10²¹ per cm³ that give the coefficient the carriers' own sign, and leave the Fermi level within 0.5 eV of the gap. At 600 and 900 K it is still rising at one of those limits."]}, "run_times": {"this_property": ["r²SCAN single point (32 atoms, 30 k-points): 24 s on 4 vCPUs (AMD EPYC).", "r²SCAN single point (32 atoms, 112 k-points): 17 s on 16 vCPUs (AMD EPYC).", "r²SCAN single point with band energies, 3 runs (32 atoms, 30 k-points): from 11 s (bands at 27 k-points) to 16 s (bands at 99 k-points) on 16 vCPUs (AMD EPYC), summing to 41 s.", "r²SCAN+SOC single point with band energies, 3 runs (32 atoms, 30 k-points): from 45 s to 1.9 min (both of those: bands at 100 k-points) on 16 vCPUs, summing to 3.8 min.", "r²SCAN+SOC single point with band energies, 4 runs (32 atoms, 30 k-points): from 94 s to 5.1 min (both of those: bands at 163 k-points) on 16 vCPUs (Intel Xeon), summing to 14 min.", "BoltzTraP2, band interpolation and Boltzmann transport, 3 runs (32 atoms, 21 bands): from 34 s (475 irreducible k-points) to 56 s (855 irreducible k-points) on 4 vCPUs (AMD EPYC), summing to 2.3 min.", "Together these used 5.2 vCPU-hours."]}}